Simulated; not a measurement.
{"formula": "TmRh3C", "space_group": "Pm-3m", "property": "electric field gradients and quadrupole couplings", "method": {"name": "r²SCAN", "program": "our DFT code", "known_error": "In our tests on 74 crystals, 83 quadrupole couplings of various elements lay typically 10% from the measured ones, and within 25% four times in five, though small ones can be far off."}, "notes": ["The gradients are for atoms at rest. Vzz is the tensor's principal value of largest size.", "In our tests on five metals of lanthanides with 4f in the core, each relaxed in both codes, our DFT code's and VASP's gradients at atoms other than the lanthanide and Pt differed by up to a quarter, and small ones and their asymmetries by more.", "The remaining notes are on the crystal's structure and ground state.", "Tm is calculated as trivalent, with its 4f electrons held in the core, so their moment and levels are left out. Its PAW file is pslibrary's, regenerated with an added f projector that was set by agreement with VASP."], "caution": "Some of these results are doubtful; see the notes after them.", "structure": {"cell": {"a": 4.122}, "sites": [["Tm", "1a", 0, 0, 0], ["Rh", "3c", 0, 0.5, 0.5], ["C", "1b", 0.5, 0.5, 0.5]], "relaxed_in": "r²SCAN", "starting_structure": "a calculated one from the Materials Project"}, "values": {"sites": {"Tm": {"Vzz_1e21_V_per_m2": 0.0}, "Rh": {"Vzz_1e21_V_per_m2": 0.69, "asymmetry": 0.0, "Vzz_axis": "along ⟨100⟩ (towards a neighbouring C)"}, "C": {"Vzz_1e21_V_per_m2": 0.0}}}, "ground_state": {"method": "r²SCAN", "program": "our DFT code", "energy_above_hull_meV_per_atom": 30, "magnetic_order_without_4f_moments": "none"}, "notes_on_the_results": {"notes": ["At Rh, a coarser mesh of k-points changes the gradient by 7%.", "Among the atoms of Rh, Vzz lies along 3 different directions.", "By Löwdin's projections, Rh's d orbitals hold 8.28 electrons, and dxy + dx²−y² − (dxz + dyz)/2 − dz² is +0.54, with z along the axis of Vzz. These counts move charge from anions to cations, so they compare only between sites with like neighbours, and to about 0.03 electron. A positive imbalance makes Vzz more positive, but uneven p orbitals, which aren't counted, often outweigh it."]}, "run_times": {"this_property": ["Our DFT code, r²SCAN single point with electric field gradients, 2 runs (5 atoms): 7 s (2,916 k-points) and 13 s (5,488 k-points) on 4 vCPUs (Intel Xeon).", "Our DFT code, r²SCAN single point (5 atoms, 1,372 k-points): 5 s on 4 vCPUs (AMD EPYC).", "Together these used 1.7 vCPU-minutes."]}}